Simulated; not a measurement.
{"formula": "Y3Cu2B2N3", "space_group": "I4/mmm", "property": "optical response and colour of a metal", "method": {"name": "r²SCAN", "program": "dft", "known_error": "In our tests on 21 metals, its reflectance near 633 nm missed the measured one by 4 percentage points in the median, but by 19 to 28 in copper, TiN and AuAl₂, and in an earlier test by 38 in VN."}, "notes": ["The spectrum is that of independent particles, without local fields or spin–orbit coupling. The free electrons' damping isn't calculated, but taken as 0.1 eV. The transitions between bands are smeared by 0.1 eV, and their lifetimes, which would smooth peaks and dips, are left out.", "A reflectance is a flat surface's at normal incidence, and the colour is that of its mirror reflection in daylight. They and ε are means over polarisations. The film is free-standing and has that mean ε, and the sunlight is AM1.5G. The sphere is far smaller than the wavelength, and a value for a range is a mean over photon energy. The dip is the lowest clear local minimum from 390 to 750 nm, and its place is only rough.", "r²SCAN puts the filled d bands of Cu too high, so any transitions from them begin too low, in a true metal by some tenths of an eV.", "The lowest plasmon is taken as the first energy at which ε₁ rises through zero with an ε₂ under 2, or under 5 if that zero is sharp. The strongest peak of energy loss can lie far higher. Over 8 eV ε₁ often grazes zero, so the plasmon can be many eV wide, and another zero could have counted. Its energy hasn't been tested against measurement."], "values": {"unscreened_plasma_energy_of_free_electrons_eV": 4.63, "least_unscreened_plasma_energy_over_polarisations_eV": 2.33, "polarisation_of_plasmon_and_onset": "across c", "lowest_plasmon_eV": 14.14, "interband_onset_eV": null, "reflectance_percent": {"450 nm": 23, "550 nm": 22, "633 nm": 38, "650 nm": 42}, "permittivity_at_633_nm": {"ε1": 2.0, "ε2": 3.6}, "dip_in_reflectance": {"wavelength_nm": 500, "reflectance_percent": 19}, "interband_ε2": {"0.5 eV": 22, "0.75 eV": 7.6, "1 eV": 4.4, "1.25 eV": 3.7, "1.5 eV": 3.1, "2 eV": 3.3, "3 eV": 9.0, "5 eV": 4.4}, "colour_CIELAB": {"L*": 57, "a*": 16, "b*": 3, "C*": 16}, "sunlight_absorbed_by_an_opaque_piece_percent": 50, "daylight_through_a_10_nm_film_percent": 68, "width_of_hyperbolic_range_eV": 0.55, "absorption_of_a_small_sphere_in_water_um2_per_um3": {"400 to 700 nm": 20, "700 to 1350 nm": 14}, "mean_interband_ε2_from_800_to_2500_nm": 6.6}, "structure": {"cell": {"a": 3.481, "c": 20.418}, "sites": [["Y", "2a", 0, 0, 0], ["Y", "4e", 0, 0, 0.3786], ["Cu", "4d", 0, 0.5, 0.25], ["B", "4e", 0, 0, 0.1847], ["N", "2b", 0, 0, 0.5], ["N", "4e", 0, 0, 0.1141]], "relaxed_in": "r²SCAN", "starting_structure": "a calculated one from the Alexandria database"}, "ground_state": {"method": "r²SCAN", "program": "dft", "energy_above_hull_meV_per_atom": 51, "magnetic_order": "none"}, "notes_on_the_results": {"notes": ["The free electrons' plasma energy is 4.63 eV (5.4 across c and 2.3 along c). The plasmon is given for light polarised across c, where the crystal conducts best. That polarisation's ε₁ first rises through zero at 2.17 eV, but with an ε₂ of 2.3 that is too damped to count as a plasmon. With such a loss a zero counts only if its width is under a fifth of its energy, and this one's width is 0.78 eV. The lowest zero that is sharp, or has little loss, is the plasmon at 14.14 eV.", "Up to 8 eV, the mean ε₂ of the transitions between bands has local peaks of 9.0 at 3.0 eV and 8.0 at 4.1 eV. For light polarised across c, the ε₂ of the transitions between bands is already over 1 at 0.3 eV, the lowest energy that is looked at, so no onset is given. A clear window, in which it stays under 1 just above the plasmon, is looked for only where the plasmon lies under 5 eV.", "At 633 nm, by axis, ε is −1.5 + 2.3i across c and 9.1 + 6.0i along c. Depending on the polarisation, it reflects 41% across c and 31% along c, a contrast of 11 points by the unrounded values.", "Between 0.5 and 5 eV, a small sphere of it in water absorbs with its most prominent peak at 1.77 eV, where its cross-section for each volume is 57 μm² per μm³ and ε is −3.5 + 2.3i for the polarisation that absorbs most. The sphere's plasmon needs ε₁ near −3.5 and a small ε₂.", "From 1.32 eV to 1.87 eV the crystal is hyperbolic: ε₁ is negative for one polarisation and positive for another, and in both larger in size than ε₂. The loss matters least at 1.79 eV, where ε is −3.2 + 2.3i across c and 8.5 + 6.2i along c. Its lower end is set by the positive ε₁, and just beyond it ε is 6.3 + 6.3i along c. Its upper end is set by the negative ε₁, and just beyond it ε is −2.3 + 2.3i across c."]}, "run_times": {"this_property": ["r²SCAN single point with independent-particle optics (10 atoms, 675 k-points, 103 bands, k·p interpolation between the k-points): 68 s on 4 vCPUs (AMD EPYC)."]}}